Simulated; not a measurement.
{"formula": "UCo4Sn", "space_group": "F-43m", "property": "relaxed structure and formation energy", "method": {"name": "r²SCAN", "program": "dft", "known_error": "On compounds of Pa to Cm in our tests, with or without rVV10, it missed over 50 measured formation enthalpies by 0.07 to 0.08 eV per atom and 147 volumes by 2.2% on average."}, "notes": ["A learned potential took the relaxation's first steps, and DFT finished it. No distortion of lower symmetry was looked for, except any that an order of spins or orbitals brings, so the crystal may be unstable against one.", "The values with spin–orbit coupling rest on a further run, with no atom moved and the spins started along c. All the others leave it out. With Pa to Cm we haven't tested the coupling's effect on the formation energy, which can differ much between functionals.", "The hull is built from a list of measured and predicted phases of these elements, in the same method. Most of those were relaxed by a learned potential and then loosely by DFT, which in a few left the potential's cell as it was.", "In our tests the cohesive energies of 22 transition metals missed by 0.4 eV per atom on average, and a compound carries its elements' errors in proportion.", "In our tests the cohesive energies of Th to Cm missed by up to 1 eV per atom.", "The states at the Fermi level are averaged over about 0.1 eV.", "Our list of phases has no other structure of this formula, so none was compared.", "r²SCAN puts the magnetic metals Cr, Fe and Co too low in energy beside many of their compounds, so one that has been made can seem unstable, most of all where that element is among its competing phases. In our tests, the formation energies of CoSb, Co₂P, Zr₂Co, HfCo₂, FeGe, FeSi and Cr₃Si lay about 0.1 to 0.2 eV per atom above measured ones, but those of Pt's alloys with Cr or Fe (CrPt₃, FePt, FePt₃ and Fe₃Pt) lay about as far below. r²SCAN puts grey tin, the reference for Sn, about 0.1 eV per atom too far below white tin, the metal (against the real difference in Mehl et al., arXiv:2010.07168). So a metal's formation energy can be about 0.1 eV too high for each Sn atom, as our fit to measured intermetallics also finds, with a wide scatter. That changes its energy above the hull only where elemental Sn is a competing phase.", "A partly filled 5f shell has several states in r²SCAN, and a calculation can end in one that is up to 0.1 eV per atom above the lowest, with another gap and another ranking of the magnetic orders. In our tests, r²SCAN's volumes for metals with moments on uranium ran from 4% too small to 7% too large.", "The moments on uranium are the spins alone, without the orbital moment, which opposes the spin and is usually as large or larger. The real moments on uranium, and their order, may be quite different, and in many such metals they vanish.", "Uranium has no stable isotope, so this crystal is radioactive.", "DFT can miss strong correlation in the 5f bands of uranium, so the real states at the Fermi level may be quite different.", "r²SCAN can give a metal moments that are too large, or that the real one lacks, and can choose the wrong order."], "structure": {"cell": {"a": 7.051}, "sites": [["U", "4a", 0, 0, 0], ["Co", "16e", 0.6255, 0.6255, 0.6255], ["Sn", "4c", 0.25, 0.25, 0.25]], "relaxed_in": "r²SCAN", "before_relaxation": {"source": "a calculated one from the Materials Project", "space_group": "F-43m", "cell": {"a": 6.987}, "sites": [["U", "4a", 0, 0, 0], ["Co", "16e", 0.6235, 0.6235, 0.6235], ["Sn", "4c", 0.25, 0.25, 0.25]]}}, "values": {"formation_energy_eV_per_atom": -0.005, "energy_above_hull_meV_per_atom": 98, "cohesive_energy_eV_per_atom": 4.61, "band_gap_eV": 0.0, "states_at_fermi_level_per_eV_per_atom": 1.23, "unenhanced_sommerfeld_coefficient_mJ_per_K2_per_mol_of_atoms": 2.91, "density_g_per_cm3": 11.23, "volume_Å3_per_atom": 14.61, "magnetic_order": "ferrimagnetic", "kind_of_order_is_decided_in_this_method": true, "net_moment_μB_per_formula_unit": 3.94, "formation_energy_with_spin_orbit_eV_per_atom": -0.03, "band_gap_with_spin_orbit_eV": 0.0, "states_at_fermi_level_with_spin_orbit_per_eV_per_atom": 1.12, "dimensions_of_bonding": 3, "is_polar": false, "nearest_neighbours_Å": {"Co–Co": 2.48, "Co–Sn": 2.92, "U–Co": 2.92}, "neighbours": {"U": "12 Co at 2.92 Å and 4 Sn at 3.05 Å", "Co": "6 Co (3 at 2.48 and 3 at 2.50 Å), 3 U at 2.92 Å and 3 Sn at 2.92 Å [icosahedron]", "Sn": "12 Co at 2.92 Å and 4 U at 3.05 Å"}, "lowest_mixture_of_other_formulas": [{"formula": "UCoSn", "space_group": "P-62m", "share_of_atoms": 0.5, "formation_energy_eV_per_atom": -0.207, "structure_is_from": "the Materials Project"}, {"formula": "Co", "share_of_atoms": 0.5}], "energy_above_that_mixture_meV_per_atom": 98}, "notes_on_the_results": {"notes": ["The formation energy is relative to α-U, ferromagnetic fcc Co (lower in r²SCAN than its usual form) and grey Sn.", "The relaxed crystal is itself among the listed phases, one from the Materials Project, and the Materials Project or the COD lists a sample in its space group."]}, "run_times": {"relaxation_and_ground_state": ["r²SCAN single point, 13 runs: from 10 s (6 atoms, 8×8×8 k-mesh, light settings) to 2.5 min (6 atoms, 8×8×8 k-mesh, spin-polarised, light settings) on 4 vCPUs (AMD EPYC), summing to 12 min.", "r²SCAN single point, 2 runs (12 atoms, 256 k-points, spin-polarised, light settings): 40 to 67 s each on 16 vCPUs (AMD EPYC).", "r²SCAN relaxation (6 atoms, 8×8×8 k-mesh, spin-polarised, 9 steps): 3.1 min on 4 vCPUs (AMD EPYC).", "r²SCAN relaxation, 2 runs (spin-polarised): 44 s (6 atoms, 432 k-points, 2 steps) and 4.4 min (12 atoms, 216 k-points, 10 steps) on 16 vCPUs (AMD EPYC).", "r²SCAN single point with band energies, 3 runs (6 atoms, 1,024 k-points, spin-polarised): from 48 s (bands at 11 k-points) to 92 s (bands at 96 k-points) on 4 vCPUs (AMD EPYC), summing to 3.1 min.", "r²SCAN single point with density of states (6 atoms, 6×6×6 k-mesh, 12×12×12 k-mesh for the density of states, spin-polarised): 31 s on 4 vCPUs (AMD EPYC).", "r²SCAN+SOC single point with density of states (6 atoms, 6×6×6 k-mesh, 12×12×12 k-mesh for the density of states): 73 s on 16 vCPUs (AMD EPYC).", "Together these used 3.4 vCPU-hours."]}}